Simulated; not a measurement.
{"series": "Capture at the (-3/-4) level of W on a cation's site, in several hosts", "what_changes": "the host", "about": "These values are gathered from the members' own records, and the series may have further members that aren't given here. A pair of members is compared in the methods that have both. The methods disagree on it if two put it in opposite orders, each by more than any stated margin, and it's otherwise too close to tell if one is within that margin. Signs are counted likewise. A percentage is null where the mean size is within the margin. Agreement between methods doesn't show that they're right.", "quantities": [{"quantity": "the level above the valence band, in eV", "methods_and_checks": ["DFT, in supercells of 120 to 224 sites, with the screened hybrid HSE06, r²SCAN with 1/ε∞ of exact exchange (DD-r²SCAN), the middle-range hybrid HISS and plain r²SCAN. Each has its own band edges and its own curves, along the line between the two charges' minima. A small v is a vacancy. HSE06's levels passed their lab check, missing 55 measured ones, mostly in Si, Ge and GaN, by 0.13 eV on average (10% of the gap), while HISS's and r²SCAN's failed it. HSE06's differences within a host missed by 0.14 eV, nearly their own mean size, its only three in oxides were about 0.4 eV too shallow, and no gate oxide or silicon nitride was checked."], "members": [{"member": "W_Hf in Hf₀.₅Zr₀.₅O₂ in hafnia's polar orthorhombic form, with Hf and Zr in alternate (001) planes", "note": "Its own record has further notes. It's outside the gap in r²SCAN.", "HSE06": 5.37, "DD-r²SCAN": 5.88, "HISS": 6.22, "r²SCAN": 4.56}, {"member": "W_Hf in polar orthorhombic HfO₂", "HSE06": 5.44, "DD-r²SCAN": 5.98, "HISS": 6.3, "r²SCAN": 4.6}, {"member": "W_Al in α-Al₂O₃", "note": "-3 is never the stable charge. Its own record has further notes. ", "HSE06": 7.32, "DD-r²SCAN": 8.45, "HISS": 8.05, "r²SCAN": 6.59}], "agreement": {"margin": 0.03, "all methods": {"on_each_member's_sign": {"agree": 3, "disagree": 0}, "on_each_pair's_order": {"agree": 3, "disagree": 0}}, "DD-r²SCAN against HSE06": {"on_each_member's_sign": {"agree": 3, "disagree": 0}, "on_each_pair's_order": {"agree": 3, "disagree": 0}, "mean_difference": 0.727, "mean_absolute_difference_as_percent_of_the_mean_size": 12.0, "mean_absolute_difference_in_changes_between_members_as_percent_of_their_mean_size": 31.8}, "HISS against HSE06": {"on_each_member's_sign": {"agree": 3, "disagree": 0}, "on_each_pair's_order": {"agree": 3, "disagree": 0}, "mean_difference": 0.813, "mean_absolute_difference_as_percent_of_the_mean_size": 13.5, "mean_absolute_difference_in_changes_between_members_as_percent_of_their_mean_size": 6.7}, "r²SCAN against HSE06": {"on_each_member's_sign": {"agree": 3, "disagree": 0}, "on_each_pair's_order": {"agree": 3, "disagree": 0}, "mean_difference": -0.793, "mean_absolute_difference_as_percent_of_the_mean_size": 13.1, "mean_absolute_difference_in_changes_between_members_as_percent_of_their_mean_size": 5.6}}}, {"quantity": "the mean of the two charges' relaxation energies, in eV", "methods_and_checks": ["DFT, in supercells of 120 to 224 sites, with the screened hybrid HSE06, r²SCAN with 1/ε∞ of exact exchange (DD-r²SCAN), the middle-range hybrid HISS and plain r²SCAN. Each has its own band edges and its own curves, along the line between the two charges' minima. A small v is a vacancy. These missed their lab check: 20 in HSE06, mostly in GaN, were too large by 0.17 eV on average (53% of their mean), as an offset and not a factor, though changes within a host were good to 28%."], "members": [{"member": "W_Hf in Hf₀.₅Zr₀.₅O₂ in hafnia's polar orthorhombic form, with Hf and Zr in alternate (001) planes", "note": "Its own record has further notes.", "DD-r²SCAN": 1.04, "HISS": 1.09, "r²SCAN": 0.87}, {"member": "W_Hf in polar orthorhombic HfO₂", "HSE06": 1.09, "DD-r²SCAN": 1.12, "HISS": 1.17, "r²SCAN": 0.99}, {"member": "W_Al in α-Al₂O₃", "note": "-3 is never the stable charge. Its own record has further notes. HSE06's, DD-r²SCAN's, HISS's and r²SCAN's rest on an extended curve.", "HSE06": 2.5, "DD-r²SCAN": 2.37, "HISS": 2.36}]}, {"quantity": "the classical barrier to capturing an electron, in eV, where the level is in the gap and the curves give one under 2.5", "methods_and_checks": ["DFT, in supercells of 120 to 224 sites, with the screened hybrid HSE06, r²SCAN with 1/ε∞ of exact exchange (DD-r²SCAN), the middle-range hybrid HISS and plain r²SCAN. Each has its own band edges and its own curves, along the line between the two charges' minima. A small v is a vacancy. These missed their lab check: half of 16 in HSE06 were 0.12 to 2.3 eV where the measured activation energy is under 0.09, so a high one doesn't show that the real capture is slow."], "members": [{"member": "W_Hf in Hf₀.₅Zr₀.₅O₂ in hafnia's polar orthorhombic form, with Hf and Zr in alternate (001) planes", "note": "Its own record has further notes.", "DD-r²SCAN": 0.08}, {"member": "W_Hf in polar orthorhombic HfO₂", "HSE06": 0.06, "DD-r²SCAN": 0.01, "HISS": 0.06}, {"member": "W_Al in α-Al₂O₃", "note": "-3 is never the stable charge. Its own record has further notes. HSE06's rests on an extended curve."}]}]}